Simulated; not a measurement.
{"formula": "Sr2MgAg3Sn4", "space_group": "P-4m2", "property": "Bader charges", "method": {"name": "r²SCAN, with Bader's analysis of the density", "program": "our DFT code", "known_error": "In our tests on over 100 crystals, our DFT code's and VASP's mean charges of an element differed by 0.01 e in the median, and by about 0.3 e at most, in perchlorates, where our DFT code's match a calculation with all the electrons."}, "notes": ["Sites are numbered by element in the order of the structure's list, and are given only where an element's atoms differ by 0.05 e or more.", "A Bader charge is not an oxidation state: in a salt it's usually smaller, and in an alloy it also counts how the atoms share the space.", "Our own script averages the atoms' charges, and gives any maximum of the density on a bond between two like atoms of a non-metal or metalloid to those atoms.", "Electrons between the atoms, as in an electride, count as an atom's unless the density has a maximum there.", "The values leave out spin–orbit coupling."], "structure": {"cell": {"a": 4.586, "c": 12.307}, "sites": [["Sr", "2g", 0, 0.5, 0.2509], ["Mg", "1a", 0, 0, 0], ["Ag", "1b", 0.5, 0.5, 0], ["Ag", "2g", 0, 0.5, 0.6404], ["Sn", "1c", 0.5, 0.5, 0.5], ["Sn", "1d", 0, 0, 0.5], ["Sn", "2g", 0, 0.5, 0.8608]], "relaxed_in": "r²SCAN", "starting_structure": "a calculated one from the Alexandria database"}, "values": {"mean_charges_e": {"Sr": 1.42, "Mg": 1.5, "Ag": -0.62, "Sn": -0.62}, "charges_of_unlike_sites_e": {"Sn1": -0.1, "Sn2": -0.1, "Sn3": -1.14}, "mean_basin_volumes_Å3": {"Sr": 21.0, "Mg": 7.6, "Ag": 26.0, "Sn": 32.8}}, "ground_state": {"method": "r²SCAN", "program": "our DFT code", "energy_above_hull_meV_per_atom": 15, "magnetic_order": "none"}, "run_times": {"this_property": ["Our DFT code, r²SCAN single point with Bader charges (10 atoms, 384 k-points): 39 s on 4 vCPUs (AMD EPYC)."]}}